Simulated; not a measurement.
{"formula": "KBaAg2Te4", "space_group": "I4mm", "property": "Bader charges", "method": {"name": "r²SCAN+rVV10, with Bader's analysis of the density", "program": "our DFT code", "known_error": "In our tests on over 100 crystals, our DFT code's and VASP's mean charges of an element differed by 0.01 e in the median, and by about 0.3 e at most, in perchlorates, where our DFT code's match a calculation with all the electrons."}, "notes": ["Sites are numbered by element in the order of the structure's list, and are given only where an element's atoms differ by 0.05 e or more.", "A Bader charge is not an oxidation state: in a salt it's usually smaller, and in an alloy it also counts how the atoms share the space.", "Our own script averages the atoms' charges, and gives any maximum of the density on a bond between two like atoms of a non-metal or metalloid to those atoms.", "Electrons between the atoms, as in an electride, count as an atom's unless the density has a maximum there.", "The values leave out spin–orbit coupling."], "values": {"mean_charges_e": {"K": 0.79, "Ag": 0.11, "Ba": 1.34, "Te": -0.59}, "charges_of_unlike_sites_e": {"Te1": -0.89, "Te2": -0.66, "Te3": -0.4}, "mean_basin_volumes_Å3": {"K": 21.1, "Ag": 21.5, "Ba": 27.0, "Te": 38.6}}, "structure": {"cell": {"a": 4.527, "c": 23.955}, "sites": [["K", "2a", 0, 0, 0], ["Ag", "4b", 0, 0.5, 0.1302], ["Ba", "2a", 0, 0, 0.7629], ["Te", "2a", 0, 0, 0.2089], ["Te", "2a", 0, 0, 0.5594], ["Te", "4b", 0, 0.5, 0.3794]], "relaxed_in": "r²SCAN+rVV10", "starting_structure": "a calculated one from the Materials Project"}, "ground_state": {"method": "r²SCAN+rVV10", "program": "our DFT code", "energy_above_hull_meV_per_atom": 0, "magnetic_order": "none"}, "notes_on_the_results": {"notes": ["The remaining notes are on the crystal's structure and ground state.", "Spin–orbit coupling takes the ground state's density of states at the Fermi level from 0.24 to 0.18 per eV per atom."]}, "run_times": {"this_property": ["Our DFT code, r²SCAN+rVV10 single point with Bader charges (8 atoms, 512 k-points): 35 s on 4 vCPUs (AMD EPYC)."]}}